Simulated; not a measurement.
{"fragment": "Ta((CH3)3CN)N", "formula": "TaC4H9N2", "face": "ε-TaN(10-11)", "about": "Part of a network of reactions for the thermal atomic layer deposition of TaN on itself. The slab was cut from the crystal at rev-vdW-DF2's lattice (a = 5.210, c = 2.913 Å), and is 9.2 Å thick, with its lowest 58% of atoms held and N outermost. In rev-vdW-DF2 it had the lowest surface energy of 12 endings with the film's own formula, of 4 low-index faces that aren't polar, each in its smallest cell. In rev-vdW-DF2's tests of this slab with Cl, CO and an adatom, a finer k-mesh than the energies' moved an energy of adsorption by up to 0.02 eV (0.7%), a wider cell (where the site was the same) by 0.006 eV (0.3%), and more held layers by 0.03 eV (1.1%), where the percentages are of those energies' mean size. Vibrations are taken on a rigid slab, so by the reduced mass the stretch of a bond to one of its N, other than H's, can be a quarter or more too low. The film is taken to be this form of the crystal, though it may grow in another, or be amorphous.", "method": "Plane-wave PAW DFT. rev-vdW-DF2 made the structures and vibrations, from starts that learned potentials proposed, and r²SCAN+rVV10, optB88-vdW and RPBE are single points on those structures. optB88-vdW is close kin to rev-vdW-DF2, so their agreement shows little, and RPBE has no dispersion, so it binds large fragments too weakly. A star marks what is adsorbed. Each fragment is alone in its cell on a clean face, where a film that grows is crowded and rough. Energies are electronic, with no zero-point energy unless they say so. The slab is Ta48N48, with its lowest 56 atoms held, in a cell of 1.12 nm² by 27.5 Å, with a dipole correction. Its k-mesh is 2×2 shifted for structures and 3×3 shifted for energies, which are extrapolated from a Gaussian smearing of 0.2 eV. Each energy had a search for lower electronic states. rev-vdW-DF2's also tested for a magnet, and the other methods have spin only where it found one. Free molecules and solids were relaxed in rev-vdW-DF2 too, in cells and meshes of their own, and each method has one cutoff for them and the slab. Atoms count as bonded within 1.22 times the sum of their covalent radii plus 0.1 Å, and hollows of different stacking aren't told apart. Wavenumbers are with the slab held still, so by the reduced mass the stretch of a bond to one of its atoms is too low, by up to about half where that atom is much the lighter.", "search": "The learned potential PET-MAD relaxed 112 starts, which were made by docking it at random sites. It then tried 96 changes to the lowest. Another learned potential relaxed 144 more starts. DFT relaxed 5 of the proposed structures.", "known_errors": ["Against 9 binding energies of H, O and small molecules on Ru, Rh and Ir, derived from measurements, the mean absolute error was 0.33 eV (29% of the mean size) in rev-vdW-DF2, 0.49 (43%) in r²SCAN+rVV10, 0.33 (29%) in optB88-vdW and 0.29 (25%) in RPBE. In rev-vdW-DF2, all of them were too strong. RPBE's error is mostly that of NH₃ and two alkanes, which it binds too weakly or not at all. In rev-vdW-DF2, 7 differences between them of over 0.2 eV (0.61 on average) were 25% off, and 100% had the right sign. So rev-vdW-DF2 missed our pass mark (0.2 eV and 25%, with differences under 50% off and 85% right in sign). Trends between faces are barely tested. No measured case had a halogen, a precursor or a large ligand, or was on Mo or a compound.", "In all 26 whole reactions that were checked against tabulated enthalpies (of metal halides, carbonyls and RuO₄), all four methods put the way from the gaseous precursor to the film too far uphill, by a mean 1.6 to 1.9 eV a molecule (47% to 57% of the mean size). Their spread doesn't show this error, and how it's shared among the steps is unknown.", "A random 75 early fragments were searched again, about three times as hard and from another seed. In rev-vdW-DF2 that found a state over 0.1 eV lower (3% of a mean formation energy) in 6 of them, by at most 0.8 eV. The larger ones among them had had about 50 to 65 starts on PET-MAD, where later ones have 112."], "first_starts_that_became_something_else_on_PET-MAD": {"TaN* + (CH3)3CN*": 1}, "formation_energy_eV": {"reaction": "Ta(solid) + 4 CH4(g) + 2 NH3(g) → Ta((CH3)3CN)N* + 6.5 H2(g)", "rev-vdW-DF2": 0.27, "r²SCAN+rVV10": 0.6, "optB88-vdW": 0.02, "RPBE": 2.45, "range": "2.43 eV, 291% of their mean size (0.58 eV without RPBE)", "signs": "too near zero to tell"}, "in_rev-vdW-DF2": {"bonded": "Ta to 2 N and 4 Ta; N to 1 Ta; N to 2 Ta", "bonds_to_the_slab_Å": {"Ta1–N(s)": [2.03, 2.06], "Ta1–Ta(s)": [2.69, 3.03, 3.28, 3.3], "N15–Ta(s)": [2.02], "N16–Ta(s)": [2.04, 2.15]}, "own_bonds_Å": {"C2–C6": 1.53, "Ta1–C7": 2.66, "C6–C7": 1.55, "C6–C11": 1.53, "Ta1–N15": 2.04, "C6–N15": 1.47, "Ta1–N16": 2.03}, "bader_charge_e": -0.52, "bader_charges_e": {"Ta1": 1.96, "C2": 0.03, "C6": 0.38, "C7": -0.07, "C11": 0.01, "N15": -1.34, "N16": -1.47}, "work_function_eV": {"clean": 4.28, "with_it": 3.37}, "d_band_centre_of_the_bonded_atoms_when_clean_eV": 0.92, "largest_move_of_a_slab_atom_Å": 0.22, "wavenumbers_cm-1": "38 60 88 116 149 159 188 229 244 265 290 310 330 350 385 459 473 499 618 670 755 876 881 922 973 993 1004 1166 1189 1193 1307 1341 1364 1415 1420 1429 1437 1453 1461 2769 2828 2926 2934 2990 2994 3004 3019 3026", "poses_and_their_eV_above_it_on_the_structures_mesh": [["Ta to 2 N and 4 Ta; N to 1 Ta; N to 2 Ta", 0.0], ["Ta to 1 N and 4 Ta; N to 1 Ta; N to 2 Ta", 0.21]], "structure_Å": "Ta1 0.00 0.00 0.99; C2 2.85 -0.43 3.74; H3 2.28 -1.38 3.74; H4 2.96 -0.08 4.78; H5 3.85 -0.64 3.33; C6 2.15 0.62 2.88; C7 0.72 0.88 3.40; H8 0.18 1.64 2.78; H9 0.68 1.28 4.43; H10 0.14 -0.08 3.46; C11 2.95 1.93 2.89; H12 2.45 2.69 2.27; H13 3.05 2.31 3.91; H14 3.94 1.76 2.46; N15 1.97 0.08 1.52; N16 -1.64 1.13 0.56; Ta(s) -1.45 0.03 -1.28; Ta(s) 0.54 2.66 -0.88; Ta(s) 0.57 -2.62 -0.90; N(s) 0.61 0.59 -0.88; Ta(s) 2.72 0.03 -0.35; N(s) -0.91 -1.60 0.14; Ta(s) -2.55 2.63 -0.47"}, "run_times": ["a search for a fragment's poses with the learned potential PET-MAD (112 atoms): 1,038 s on 16 vCPUs (AMD EPYC).", "relaxations with a learned potential, and not DFT (112 atoms): 47 s on one shared H100.", "rev-vdW-DF2 relaxation of a slab, 6 runs (96 to 112 atoms): 72 to 1,422 s each on 16 vCPUs (AMD EPYC, Intel Xeon).", "rev-vdW-DF2 single point on a slab, with a search for lower electronic states, 3 runs (96 to 112 atoms): 88 to 2,123 s each on 16 vCPUs (AMD EPYC, Intel Xeon).", "r²SCAN+rVV10 single point on a slab, with a search for lower electronic states, 2 runs (96 to 112 atoms): 280 to 389 s each on 16 vCPUs (AMD EPYC).", "optB88-vdW single point on a slab, with a search for lower electronic states, 2 runs (96 to 112 atoms): 127 to 135 s each on 16 vCPUs (AMD EPYC, Intel Xeon).", "RPBE single point on a slab, with a search for lower electronic states, 2 runs (96 to 112 atoms): 103 to 113 s each on 16 vCPUs (AMD EPYC, Intel Xeon).", "rev-vdW-DF2 force constants of an adsorbate by finite differences in the DFT code, 3 runs (112 atoms): 1,249 to 2,834 s each on 16 vCPUs (AMD EPYC, Intel Xeon)."]}